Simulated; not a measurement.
{"formula": "ZrRh3", "space_group": "Pm-3m", "property": "Bader charges", "method": {"name": "r²SCAN, with Bader's analysis of the density", "program": "our DFT code", "known_error": "In our tests on over 100 crystals, our DFT code's and VASP's mean charges of an element differed by 0.01 e in the median, and by about 0.3 e at most, in perchlorates, where our DFT code's match a calculation with all the electrons."}, "notes": ["A Bader charge is not an oxidation state: in a salt it's usually smaller, and in an alloy it also counts how the atoms share the space.", "Our own script averages the atoms' charges, and gives any maximum of the density on a bond between two like atoms of a non-metal or metalloid to those atoms.", "Electrons between the atoms, as in an electride, count as an atom's unless the density has a maximum there."], "values": {"mean_charges_e": {"Zr": 1.76, "Rh": -0.59}, "mean_basin_volumes_Å3": {"Zr": 11.7, "Rh": 16.3}}, "structure": {"cell": {"a": 3.93}, "sites": [["Zr", "1a", 0, 0, 0], ["Rh", "3c", 0, 0.5, 0.5]], "relaxed_in": "r²SCAN", "starting_structure": "a measured one from the Crystallography Open Database"}, "ground_state": {"method": "r²SCAN", "program": "our DFT code", "energy_above_hull_meV_per_atom": 0, "magnetic_order": "none"}, "run_times": {"this_property": ["Our DFT code, r²SCAN single point with Bader charges (4 atoms, 3,456 k-points): 10 s on 4 vCPUs (AMD EPYC)."]}}